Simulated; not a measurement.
{"material": "amorphous SiO₂/largely crystalline HfO₂ with an oxide layer of 50% Ra and 50% Yb", "family": "dipole layers between amorphous silica and largely crystalline hafnia", "design": {"dopant": "Yb", "codopant": "Ra", "share": 50}, "added_cations_1e14_per_cm2": {"Ra": 3.63, "Yb": 3.63}, "method": "Learned potentials made this structure. NEP89 quenched the two films, and PET-MAD relaxed them, and then, with every mass set to 25 u, melted the middle of the stack at 5000 K, held it at 3200 K for 4.5 ps, cooled it to 1400 K in 9 ps and then to 100 K, and relaxed it. r²SCAN in VASP at 420 eV (PAW, Γ point, dipole correction) then relaxed it for up to 12 steps, towards 0.12 eV/Å. Atoms tagged 0 stayed where the potentials put them, and those tagged 2 moved as one body. A threshold shift is the vacuum step of a blank, which is the same stack with a layer of HfO₂, less this stack's. The learned potential is poor for open 4f shells, so it melted Lu in place of Yb, and only the DFT relaxation tells the two apart. There Yb is trivalent, with its 4f electrons held in the core, so their levels are left out of the gap. Our DFT code has no PAW file of Eu, Gd or Yb with 4f in the core, so VASP calculated these cells. The undoped ones are our DFT code's.", "check_against_measurements": "This method missed its check: for six elements, differences between mean shifts were 0.32 V off, where 0.25 was allowed and predicting no change gives 0.44. That supports a large change's direction, and not its size. The other quantities are unchecked. No measured shift was compared for Ra. No measured shift was compared for Yb.", "limits": "There is no silicon channel, gate metal or fixed charge, and the layer was put at the interface by hand. The potentials have no explicit long-range electrostatics. PET-MAD's energies favour large dipoles more than r²SCAN's do, so it probably exaggerates differences between layers. The slab's free faces can set its gap. The melt's height is fixed by an assumed volume for each oxide, which the added thickness mostly repeats.", "note": "This is one small glass. Its step scatters from glass to glass by 0.6 to 1.2 V, depending on the layer, so only the mean of many is a prediction. A state's shares are of its weight inside VASP's PAW spheres, and another division would give other shares.", "zero_of_the_shifts": "The blank only adds HfO₂ to HfO₂, which should shift nothing, yet its vacuum step lies 0.26 ± 0.05 V from that of the stack with no layer, for an unknown cause. So the zero of these shifts is unsure by about that much, and those from the blank were mostly more negative than the measured ones.", "threshold_shift_of_all_cells_V": {"mean": -0.791, "standard_error": 0.085, "cells": 128, "mean_from_the_stack_with_no_layer": -0.526}, "r2SCAN": {"vacuum_step_hafnia_less_silica_eV": -0.7, "slab_gap_eV": 4.085, "highest_filled_state_shares": {"O": 0.9, "Si": 0.01, "Hf": 0.0, "Yb": 0.09, "Ra": 0.0}, "lowest_empty_state_shares": {"O": 0.33, "Si": 0.04, "Hf": 0.31, "Yb": 0.11, "Ra": 0.21}, "threshold_shift_V": -0.715, "largest_force_left_eV_per_angstrom": 0.446, "dopants": {"Ra": {"effective_coordination_number": 4.97, "oxygen_bond_angstrom": 2.849, "share_of_its_oxygens_on_Si": 0.44, "share_of_its_oxygens_on_Hf": 0.44}, "Yb": {"effective_coordination_number": 4.35, "oxygen_bond_angstrom": 2.129, "share_of_its_oxygens_on_Si": 0.62, "share_of_its_oxygens_on_Hf": 0.25}}, "Si_O_Si_bridges": 42, "oxygens_on_one_Si": 12, "O_O_bonds": 0}, "structure_from_the_learned_potentials": {"cell_angstrom": [10.5, 10.5, 29.0], "elements": "O O O O O Si Si O Si Si Si O Si Si O O O Si O Si Si O O Si Si Si O O O O O Si O O O O O O O O Si O O O Si O O O O O O O O Si O O O Si Si O Si Si Si O Si O Si O O O O O Hf O O O Hf O Hf O O O O O O O Hf O O O Hf Hf O O O O Hf O O O O O O Hf Hf O Hf O Hf O O Hf O O Hf Hf O O Hf O Hf O Hf O Hf O Hf O O Hf O Hf O O Hf O O O O O O O Hf Hf O O Yb Yb O O O O Ra Ra O Ra Yb O Yb O Ra O", "tags": "101011000000111100101101001100010011001110100001010111001011010010110110211222221212112212212221212111111112222111222112211211122212121221211211111111111111111111", "positions_angstrom": [[2.442, 5.773, 9.699], [6.463, 9.793, 5.015], [7.117, 3.65, 11.551], [7.145, 3.904, 5.396], [6.776, 1.318, 12.669], [9.327, 0.726, 8.771], [5.062, 9.721, 5.853], [4.737, 3.018, 5.939], [2.286, 0.317, 5.933], [1.471, 7.931, 7.202], [6.609, 5.971, 8.288], [3.157, 4.156, 7.669], [2.28, 7.344, 10.007], [7.822, 5.002, 11.007], [1.381, 8.047, 8.809], [5.077, 5.63, 13.497], [5.326, 6.929, 7.914], [5.747, 4.28, 6.131], [3.169, 8.74, 15.406], [3.699, 2.698, 7.129], [5.097, 8.696, 10.582], [4.763, 1.974, 10.981], [3.79, 0.089, 5.297], [2.765, 1.063, 13.849], [8.681, 3.822, 5.964], [6.807, 9.943, 8.282], [9.879, 9.924, 9.486], [6.168, 7.886, 13.91], [4.597, 8.189, 5.743], [6.177, 4.528, 7.682], [0.676, 4.201, 8.308], [3.665, 1.896, 9.788], [8.748, 3.639, 7.584], [8.982, 10.395, 5.076], [1.412, 7.83, 11.251], [6.93, 5.78, 9.852], [1.889, 9.407, 6.644], [8.011, 6.479, 7.568], [9.843, 2.148, 9.537], [7.672, 0.72, 8.806], [2.186, 4.367, 8.935], [4.516, 2.015, 8.348], [3.536, 7.672, 13.072], [9.978, 0.842, 7.292], [9.97, 1.032, 5.676], [5.452, 10.163, 7.392], [8.366, 7.775, 5.253], [2.583, 3.173, 9.967], [2.732, 6.909, 6.949], [2.731, 0.618, 9.924], [0.962, 0.732, 5.069], [5.559, 7.42, 11.446], [5.123, 9.968, 11.598], [2.484, 8.572, 13.916], [9.45, 2.54, 5.317], [2.49, 1.681, 6.806], [8.12, 5.955, 12.26], [7.912, 9.303, 5.594], [7.483, 2.828, 12.947], [6.342, 9.026, 9.552], [9.066, 6.73, 6.308], [5.258, 0.996, 12.165], [4.341, 6.862, 6.604], [4.889, 5.607, 5.699], [5.072, 7.147, 12.989], [9.337, 5.275, 5.626], [9.72, 3.683, 8.873], [9.069, 2.666, 13.01], [0.046, 7.358, 6.638], [3.663, 8.266, 9.95], [9.208, 4.567, 10.138], [7.828, 9.237, 7.228], [9.618, 9.423, 22.445], [1.639, 6.041, 19.756], [6.845, 9.419, 20.255], [0.23, 0.673, 22.166], [6.949, 7.672, 23.536], [5.798, 2.422, 23.975], [4.358, 2.421, 22.456], [2.99, 9.414, 23.918], [9.313, 9.361, 20.245], [0.545, 5.923, 23.981], [1.547, 2.366, 20.263], [5.798, 5.926, 23.975], [6.752, 7.88, 18.187], [9.362, 4.037, 18.35], [6.95, 4.173, 23.541], [2.988, 5.917, 23.929], [4.091, 9.458, 20.355], [0.231, 4.171, 22.169], [9.615, 2.423, 22.448], [2.734, 7.757, 19.805], [2.952, 0.671, 21.97], [5.478, 4.171, 22.159], [2.989, 2.413, 23.934], [6.91, 5.734, 19.573], [9.616, 5.923, 22.444], [4.055, 2.395, 20.21], [0.546, 2.42, 23.985], [4.136, 4.422, 18.13], [6.946, 2.544, 19.422], [6.656, 0.273, 18.072], [9.61, 7.654, 18.26], [2.372, 10.035, 16.727], [0.16, 5.666, 18.468], [1.43, 3.947, 18.315], [0.138, 9.499, 18.659], [5.479, 7.669, 22.15], [4.361, 5.919, 22.455], [2.955, 7.659, 21.97], [8.237, 2.426, 23.913], [8.106, 7.661, 19.781], [9.339, 2.395, 20.368], [4.13, 5.915, 20.275], [1.698, 7.668, 23.554], [1.696, 4.168, 23.561], [8.206, 4.173, 21.956], [4.223, 7.716, 18.331], [5.374, 6.061, 18.326], [8.205, 0.677, 21.956], [6.946, 0.673, 23.539], [5.87, 5.652, 16.429], [2.796, 0.727, 19.89], [8.237, 9.423, 23.906], [2.925, 4.15, 19.794], [8.521, 7.259, 15.136], [7.888, 0.707, 19.776], [2.953, 4.16, 21.977], [0.547, 9.42, 23.982], [4.362, 9.419, 22.447], [0.701, 5.921, 16.6], [1.698, 0.669, 23.557], [0.334, 9.674, 16.484], [0.234, 7.673, 22.16], [8.059, 4.111, 19.907], [5.798, 9.423, 23.968], [8.238, 5.926, 23.908], [1.796, 8.361, 18.024], [8.208, 7.67, 21.953], [1.124, 7.749, 14.106], [2.34, 10.062, 13.262], [5.476, 0.673, 22.154], [0.196, 2.378, 18.827], [5.441, 9.359, 18.837], [10.45, 0.168, 11.947], [4.378, 1.165, 13.517], [1.231, 9.856, 10.563], [10.425, 7.666, 15.821], [3.894, 0.12, 18.05], [1.538, 9.498, 20.186], [6.938, 3.538, 14.293], [1.905, 2.213, 13.157], [5.589, 2.468, 17.06], [8.752, 8.489, 11.786], [2.697, 1.092, 15.471], [3.06, 5.42, 15.411], [7.028, 5.714, 14.506], [9.376, 0.723, 18.404], [0.184, 2.144, 11.958], [9.357, 5.936, 20.261], [7.139, 9.223, 15.761], [1.432, 0.782, 18.255]]}, "structure_after_r2SCAN": {"cell_angstrom": [10.5, 10.5, 29.0], "elements": "O O O O O Si Si O Si Si Si O Si Si O O O Si O Si Si O O Si Si Si O O O O O Si O O O O O O O O Si O O O Si O O O O O O O O Si O O O Si Si O Si Si Si O Si O Si O O O O O Hf O O O Hf O Hf O O O O O O O Hf O O O Hf Hf O O O O Hf O O O O O O Hf Hf O Hf O Hf O O Hf O O Hf Hf O O Hf O Hf O Hf O Hf O Hf O O Hf O Hf O O Hf O O O O O O O Hf Hf O O Yb Yb O O O O Ra Ra O Ra Yb O Yb O Ra O", "tags": "101011000000111100101101001100010011001110100001010111001011010010110110211222221212112212212221212111111112222111222112211211122212121221211211111111111111111111", "positions_angstrom": [[2.432, 5.751, 9.709], [6.463, 9.793, 5.015], [7.132, 3.54, 11.473], [7.145, 3.904, 5.396], [6.683, 1.322, 12.694], [9.351, 0.691, 8.779], [5.062, 9.721, 5.853], [4.737, 3.018, 5.939], [2.286, 0.317, 5.933], [1.471, 7.931, 7.202], [6.609, 5.971, 8.288], [3.157, 4.156, 7.669], [2.332, 7.334, 10.012], [7.8, 4.933, 10.99], [1.464, 8.068, 8.81], [5.213, 5.754, 13.528], [5.326, 6.929, 7.914], [5.747, 4.28, 6.131], [3.181, 8.813, 15.237], [3.699, 2.698, 7.129], [5.186, 8.688, 10.613], [4.73, 2.04, 10.975], [3.79, 0.089, 5.297], [2.624, 1.024, 13.678], [8.681, 3.822, 5.964], [6.807, 9.943, 8.282], [9.967, 9.926, 9.484], [6.281, 8.011, 14.082], [4.597, 8.189, 5.743], [6.177, 4.528, 7.682], [0.676, 4.201, 8.308], [3.646, 1.886, 9.779], [8.748, 3.639, 7.584], [8.982, 10.395, 5.076], [1.447, 7.808, 11.25], [6.928, 5.74, 9.847], [1.889, 9.407, 6.644], [8.011, 6.479, 7.568], [9.84, 2.141, 9.521], [7.696, 0.716, 8.785], [2.186, 4.359, 8.932], [4.516, 2.015, 8.348], [3.703, 7.765, 12.938], [9.978, 0.842, 7.292], [9.97, 1.032, 5.676], [5.452, 10.163, 7.392], [8.366, 7.775, 5.253], [2.547, 3.14, 9.936], [2.732, 6.909, 6.949], [2.749, 0.582, 9.905], [0.962, 0.732, 5.069], [5.846, 7.565, 11.562], [5.034, 10.026, 11.522], [2.549, 8.527, 13.76], [9.45, 2.54, 5.317], [2.49, 1.681, 6.806], [8.12, 5.794, 12.291], [7.912, 9.303, 5.594], [7.419, 2.81, 12.943], [6.36, 9.026, 9.528], [9.066, 6.73, 6.308], [5.19, 1.015, 12.137], [4.341, 6.862, 6.604], [4.889, 5.607, 5.699], [5.258, 7.292, 13.075], [9.337, 5.275, 5.626], [9.725, 3.673, 8.863], [8.996, 2.596, 13.123], [0.046, 7.358, 6.638], [3.785, 8.112, 10.0], [9.216, 4.542, 10.137], [7.828, 9.237, 7.228], [9.605, 9.28, 22.191], [1.658, 5.935, 19.508], [6.825, 9.311, 19.979], [0.218, 0.53, 21.911], [6.937, 7.53, 23.282], [5.785, 2.28, 23.721], [4.346, 2.278, 22.202], [2.977, 9.272, 23.664], [9.301, 9.204, 20.022], [0.533, 5.781, 23.727], [1.524, 2.202, 20.071], [5.786, 5.784, 23.721], [6.753, 7.731, 17.983], [9.35, 3.891, 18.119], [6.938, 4.031, 23.287], [2.976, 5.775, 23.675], [4.109, 9.325, 20.094], [0.219, 4.029, 21.914], [9.602, 2.281, 22.194], [2.734, 7.65, 19.556], [2.94, 0.529, 21.716], [5.466, 4.028, 21.905], [2.977, 2.271, 23.68], [6.911, 5.605, 19.401], [9.604, 5.781, 22.19], [4.032, 2.267, 19.974], [0.534, 2.278, 23.731], [4.063, 4.344, 17.906], [6.933, 2.414, 19.203], [6.659, 0.156, 17.783], [9.634, 7.503, 18.049], [2.312, 10.006, 16.548], [0.173, 5.485, 18.263], [1.4, 3.788, 18.172], [0.123, 9.366, 18.477], [5.467, 7.527, 21.896], [4.348, 5.776, 22.201], [2.943, 7.516, 21.715], [8.224, 2.284, 23.659], [8.102, 7.514, 19.532], [9.314, 2.266, 20.141], [4.136, 5.768, 20.059], [1.686, 7.526, 23.3], [1.684, 4.025, 23.307], [8.193, 4.03, 21.702], [4.208, 7.569, 18.114], [5.374, 5.941, 18.167], [8.193, 0.534, 21.702], [6.934, 0.531, 23.284], [6.004, 5.382, 16.389], [2.8, 0.603, 19.664], [8.224, 9.281, 23.652], [2.92, 4.025, 19.561], [8.746, 7.22, 14.916], [7.835, 0.596, 19.523], [2.941, 4.018, 21.723], [0.534, 9.278, 23.728], [4.35, 9.277, 22.193], [0.795, 5.71, 16.433], [1.686, 0.526, 23.302], [0.247, 9.6, 16.291], [0.221, 7.531, 21.906], [8.047, 3.97, 19.669], [5.786, 9.28, 23.714], [8.225, 5.784, 23.654], [1.767, 8.277, 17.771], [8.195, 7.528, 21.699], [1.249, 7.61, 13.976], [2.273, 10.004, 13.055], [5.464, 0.53, 21.9], [0.179, 2.236, 18.641], [5.445, 9.227, 18.539], [10.379, 0.22, 11.954], [4.247, 1.174, 13.448], [1.251, 9.856, 10.651], [10.594, 7.519, 15.737], [3.853, 0.012, 17.827], [1.542, 9.358, 19.962], [6.835, 3.542, 14.25], [1.825, 2.189, 12.938], [5.566, 2.438, 16.784], [9.043, 8.191, 12.101], [2.451, 1.076, 15.286], [3.089, 5.145, 15.167], [7.134, 5.739, 14.556], [9.355, 0.574, 18.204], [0.019, 2.19, 11.885], [9.361, 5.781, 20.028], [7.755, 9.614, 15.577], [1.392, 0.652, 18.084]]}, "run_times": ["melt and quench of 2 cells with the learned potential PET-MAD, 64 runs (162 atoms): 2,057 to 6,083 s each on 4 vCPUs (AMD EPYC, Intel Xeon).", "r²SCAN relaxation in VASP, 128 runs (162 atoms): 1,213 to 7,098 s each on 16 vCPUs (AMD EPYC, Intel Xeon).", "HSE06 single point in VASP, 4 runs (162 atoms): 1,849 to 2,240 s each on 16 vCPUs (AMD EPYC, Intel Xeon)."]}